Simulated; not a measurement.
{"reaction": "S(OH) → S + OH", "what": "Loss of OH from hydroxosulfur as a radical, in the gas", "ligands": {"OH": "hydroxo"}, "about": "Each species is calculated as one uncharged molecule in vacuum, in its lowest form found, whatever its form in a real solid, liquid or vapour. Molecules are chosen to fill series, and some have never been made.", "series": ["Loss of OH from M(OH) as a radical, in the gas", "Loss of X from SX as a radical, in the gas"], "method": {"program": "The DFT code, in Gaussian basis sets, with all electrons and scalar relativity (X2C).", "structures": "Shapes, conformers and spins were searched with the learned potential OrbMol-v2. The lowest few of each spin were then relaxed in PBE0-D3(BJ), which also gave the harmonic vibrations. That used x2c-TZVPPall on C and H, and the energies' basis on other atoms.", "energies": "Single points on those structures, each with a search for lower electronic states, in x2c-TZVPPall (quadruple zeta from K on) with added diffuse functions, and with no counterpoise correction. Open shells are unrestricted, and so is a singlet where that lowers it. Each species has the spin that is lowest in ωB97M-V, which is the main method. ωB97M(2) is a double hybrid.", "CCSD(T)": "On restricted Hartree–Fock orbitals, in x2c-TZVPPall, plus MP2's change on going to x2c-QZVPPall with added diffuse functions. Hf to Hg instead have cc-pwCVTZ-PP and cc-pwCVQZ-PP, with core potentials. The valence is correlated, with any shells just under it, and the rest is frozen. It isn't extrapolated to a complete basis.", "thermal_terms": "An ideal gas at 1 bar, of rigid rotors with PBE0-D3(BJ)'s unscaled harmonic vibrations. The entropy of modes under about 100 cm⁻¹ is damped by Grimme's formula. Only one conformer counts, so entropies and free energies of floppy molecules are rough. All the methods share these terms, and the spin–orbit shift.", "charges_and_bond_orders": "Intrinsic charges and spin populations come from the DFT code's own form of intrinsic atomic orbitals, and bond orders are Wiberg–Mayer indices in similar orbitals.", "spin_orbit_coupling": "Only degenerate radicals' first-order lowering is counted, from their PBE0 orbitals, or for a free atom from the DFT code's built-in PBE atom."}, "check_against_measurements": "This reaction counts as unchecked, as the check had too few cases like it. On 36 measured main-group bond enthalpies (nearly all to H, halogens or alkyls, and none of them to Ga or In), ωB97M-V is off by a mean of 10 kJ/mol (3.1%), and passes the marks that were set beforehand.", "check_of_the_search": "Of 139 random reactions that were searched again, with 2.5 times the effort and other random starts, 0 of 263 species and 2 of 32 saddles came out over 4 kJ/mol lower. The largest fall in a barrier was 41 kJ/mol (13%). The reaction enthalpies moved by a mean of 0.1 kJ/mol (0.04%). That leaves out 1 whose repeat hadn't ended.", "products_less_reactants": {"enthalpy_at_298_K_kJ_per_mol": {"ωB97M-V": 328.9, "PBE0-D3(BJ)": 322.8, "r²SCAN-D4": 322.9, "ωB97M(2)": 321.5, "CCSD(T)": 309.2}, "agreement": "The 5 values agree on its sign. They span 20 kJ/mol, or 6% of ωB97M-V's.", "its_parts_kJ_per_mol": {"ωB97M-V electronic energy": 339.1, "spin–orbit shift": -3.3, "PBE0-D3(BJ) zero-point energy": -12.6, "heating to 298 K": 5.8}, "PBE0-D3(BJ)_entropy_at_298_K_J_per_mol_K": 111, "ωB97M-V_Gibbs_energy_at_1_bar_kJ_per_mol": {"298 K": 296, "500 K": 272, "700 K": 248}, "D3(BJ)_dispersion's_part_of_PBE0's_value_kJ_per_mol": 1.9}, "the_broken_bond_in_PBE0-D3(BJ)": {"ligand": "OH", "distances_Å": {"S–O": 1.626}, "bond_order": 1.16, "relaxed_force_constant_N_per_m": 490, "ligand's_intrinsic_charge_e": -0.21, "ligand's_Bader_charge_e": -0.5, "electronic_energy_to_part_the_unrelaxed_fragments_kJ_per_mol": 333, "their_relaxation_afterwards_kJ_per_mol": {"the rest": 0, "the ligand": 0}}, "ceilings_on_the_rate": {"method": "A rough ceiling, as no path was searched: the equilibrium constant, times the rate at which the two products would rejoin if every collision of hard spheres 5 Å across did so, and at most kT/h. A barrier to rejoining, a change of spin or the need to line up makes the real rate lower, perhaps by powers of ten. It's the forward rate alone, in the high-pressure limit, so a small molecule at a reactor's pressure can be far slower, and a surface far faster. The rates aren't checked against measurements, and an error of 10 kJ/mol changes one 8-fold at 300 °C. The methods share their entropies, whose error can be tenfold too, and isn't in the spread.", "200 °C": {"log10_of_the_rate_per_s": {"ωB97M-V": -20.4, "PBE0-D3(BJ)": -19.7, "r²SCAN-D4": -19.7, "ωB97M(2)": -19.5, "CCSD(T)": -18.2}, "spread_across_methods_in_powers_of_ten": 2.2, "in_ωB97M-V": {"set_by": "the products' parting", "ΔH_kJ_per_mol": 331, "log10_of_the_prefactor_of_exp(−ΔH/RT)_per_s": 16.2}}, "300 °C": {"log10_of_the_rate_per_s": {"ωB97M-V": -14.0, "PBE0-D3(BJ)": -13.5, "r²SCAN-D4": -13.5, "ωB97M(2)": -13.3, "CCSD(T)": -12.2}, "spread_across_methods_in_powers_of_ten": 1.8, "in_ωB97M-V": {"set_by": "the products' parting", "ΔH_kJ_per_mol": 332, "log10_of_the_prefactor_of_exp(−ΔH/RT)_per_s": 16.3}}, "400 °C": {"log10_of_the_rate_per_s": {"ωB97M-V": -9.5, "PBE0-D3(BJ)": -9.1, "r²SCAN-D4": -9.1, "ωB97M(2)": -9.0, "CCSD(T)": -8.0}, "spread_across_methods_in_powers_of_ten": 1.5, "in_ωB97M-V": {"set_by": "the products' parting", "ΔH_kJ_per_mol": 333, "log10_of_the_prefactor_of_exp(−ΔH/RT)_per_s": 16.3}}}, "species": [{"species": "S(OH)", "name": "hydroxosulfur", "formula": "HOS", "spin": "doublet", "⟨S²⟩_in_ωB97M-V": 0.753, "starts_relaxed": {"by the learned potential": 8, "by DFT, until clearly higher": 3}, "in_PBE0-D3(BJ)": {"bonds_to_the_centre": [{"ligand": "OH", "count": 1, "distances_Å": {"S–O": 1.626}, "bond_order": 1.16, "relaxed_force_constant_N_per_m": 490, "ligand's_intrinsic_charge_e": -0.21}], "centre's_charge_e": {"intrinsic": 0.21, "Bader": 0.5}, "centre's_intrinsic_spin_population": 0.83, "dipole_moment_D": 1.66, "highest_filled_level_eV": -6.82, "orbital_gap_eV": 3.31, "zero_point_energy_kJ_per_mol": 35.1, "entropy_at_298_K_J_per_mol_K": 240, "strongest_harmonic_infrared_bands_[cm⁻¹,km/mol]": [[881, 77], [1181, 49], [3808, 105]], "atoms_Å": "S 0.000 0.000 0.000; O 0.670 -0.305 1.450; H 1.328 -1.002 1.347"}}, {"species": "S", "name": "sulfur atom", "formula": "S", "spin": "triplet", "⟨S²⟩_in_ωB97M-V": 2.003, "spins_tried": ["singlet", "triplet"], "electronic_energies_of_other_low_spins_over_this_one_kJ_per_mol": {"broken-symmetry singlet (a mixture of spins, with ⟨S²⟩ = 1.01 in ωB97M-V)": {"ωB97M-V": 44.8, "PBE0-D3(BJ)": 38.7, "r²SCAN-D4": 33.2, "ωB97M(2)": 51.6}}, "in_PBE0-D3(BJ)": {"centre's_intrinsic_spin_population": 2.0, "dipole_moment_D": 0.0, "highest_filled_level_eV": -7.4, "orbital_gap_eV": 3.05, "zero_point_energy_kJ_per_mol": 0.0, "entropy_at_298_K_J_per_mol_K": 168, "atoms_Å": "S 0.000 0.000 0.000"}}, {"species": "OH", "name": "hydroxyl radical", "formula": "HO", "smiles": "[OH]", "spin": "doublet", "⟨S²⟩_in_ωB97M-V": 0.753}], "run_times": ["search over shapes, conformers and spins, with the learned potential OrbMol-v2, 2 runs (2 to 3 atoms): 12 to 14 s each on 4 vCPUs (AMD EPYC, Intel Xeon).", "PBE0-D3(BJ) relaxations and vibrations, in the DFT code, 3 runs (1 to 3 atoms): 5 to 41 s each on 4 vCPUs (AMD EPYC).", "single points in four functionals, with PBE0's charges and bond orders, in the DFT code, 4 runs (1 to 3 atoms): 8 to 27 s each on 4 vCPUs (AMD EPYC).", "CCSD(T) in a triple-zeta basis, and MP2 in a quadruple-zeta one, in the DFT code, 3 runs (1 to 3 atoms): 3 to 14 s each on 4 vCPUs (AMD EPYC).", "PBE0-D3(BJ) single points of the two unrelaxed fragments, in the DFT code (1 atoms): 4 s on 4 vCPUs (AMD EPYC)."]}